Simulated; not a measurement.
{"formula": "KLiTiI6", "space_group": "P312", "property": "orbital make-up of the electronic states", "method": {"name": "r²SCAN+rVV10, with Löwdin's projections of the states", "program": "our DFT code", "known_error": "In our tests on 61 crystals, our DFT code and VASP agreed within 0.05 eV on a centre and 1 point on a share nine times in ten, but another choice of orbitals often changes a share by 10 to 60% of itself, and typically moves a centre by 0.1 eV, or by 0.3 for an early metal's d and 0.7 for a metal's p."}, "notes": ["Our DFT code projects the states on free atoms' orbitals, made orthogonal by Löwdin's method, and our own script averages over energy, so counts and shares are approximate.", "A shell's centre is the mean energy of the middle 80% of its filled states, over all its element's atoms, and its marks are the means around their 10% and 90% points. Its count includes its share of the bonds, so a formally empty shell has one too.", "Energies are from the valence-band top, and states are counted down to −17 eV. A shell may have gaps between its marks, so its centre is a mean and needn't be a level. Weight in a distant band can pull a mark far out, and the centre too.", "The shares of the highest filled and the lowest empty state are means over any states that are degenerate with them. Those within 0.3 eV can differ, since a flatter band nearby can outweigh that state.", "The rest of the states lies in shells that aren't named, such as most elements' outer s, or in no orbital, as between the atoms. Most metals' empty p shells aren't projected on, so their neighbours' counts and shares take in part of that weight.", "These states are calculated without spin–orbit coupling, which would split I 5p.", "The remaining notes are on the crystal's structure and ground state.", "The gap of a halide in r²SCAN+rVV10 is typically 25 to 35% too narrow, by our tests.", "With spin–orbit coupling a gap in r²SCAN+rVV10 is usually too narrow, so it needn't be nearer the real one than the gap without."], "structure": {"cell": {"a": 7.401, "c": 7.294}, "sites": [["K", "1a", 0, 0, 0], ["Li", "1d", "1/3", "2/3", 0.5], ["Ti", "1f", "2/3", "1/3", 0.5], ["I", "6l", 0.3784, 0.0171, 0.72]], "relaxed_in": "r²SCAN+rVV10", "starting_structure": "a calculated one from the Alexandria database"}, "values": {"filled_shells": {"K 3p": {"electrons_per_atom": 6.0, "centre_eV": -12.87, "lower_mark_eV": -12.9, "upper_mark_eV": -12.7}, "Ti 3d": {"electrons_per_atom": 2.6, "centre_eV": -2.15, "lower_mark_eV": null, "upper_mark_eV": -1.1}, "I 5p": {"electrons_per_atom": 5.4, "centre_eV": -1.42, "lower_mark_eV": -2.8, "upper_mark_eV": -0.2}}, "shares_within_0.3_eV_of_the_valence_band_top_percent": {"I 5p": 98, "Ti 3d": 1, "the rest": 1}, "shares_within_0.3_eV_of_the_conduction_band_bottom_percent": {"Ti 3d": 82, "I 5p": 16, "the rest": 2}, "shares_of_the_highest_filled_state_percent": {"I 5p": 99, "the rest": 1}, "shares_of_the_lowest_empty_state_percent": {"Ti 3d": 87, "I 5p": 9, "the rest": 3}}, "ground_state": {"method": "r²SCAN+rVV10", "program": "our DFT code", "energy_above_hull_meV_per_atom": 44, "magnetic_order": "none"}, "notes_on_the_results": {"notes": ["Part of Ti 3d lies far down, among the s bands, which pull its lower mark down to −4.6 eV, so that isn't given as a value.", "The highest energy at which K 3p holds most of the states is −12.85 eV, and the next band begins 0.55 eV above that."]}, "run_times": {"this_property": ["Our DFT code, r²SCAN+rVV10 single point with density of states (9 atoms, 4×4×4 k-mesh, 648-point k-mesh for the density of states): 61 s on 16 vCPUs (Intel Xeon)."]}}